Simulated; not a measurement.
{"series": "Knocking Hf, kicked with all its shared ligands, off amorphous HfO₂ with 6.7 OH per nm², along the normal, after a modification (8 in the cell, or 6.7 per nm²)", "what_changes": "the modifier, and with it the site", "about": "These values are gathered from the members' own records, and the series may have further members that aren't given here. A pair of members is compared in the methods that have both. The methods disagree on it if two put it in opposite orders, each by more than any stated margin, and it's otherwise too close to tell if one is within that margin. Signs are counted likewise. A percentage is null where the mean size is within the margin. Agreement between methods doesn't show that they're right.", "quantities": [{"quantity": "the least kick that takes it off, in eV", "methods_and_checks": ["Molecular dynamics in r²SCAN in VASP, on few k-points, with each threshold found to within 3%. Where surfaces are compared, each has one site, chosen for its few bonds to the host, and beside a foreign atom if any is. It needn't be the easiest site. A group's atoms all get the same velocity, and the threshold for a recoil of just one of them could be quite different. A sample was searched again in other functionals. Three thresholds in r²SCAN were checked against electron-beam damage. A threshold's largest part is the energy to free an atom, which was checked by 24 elements' cohesive energies, without zero-point or spin–orbit terms. In r²SCAN those are a mean of 0.36 eV (6%) off, and the differences between elements 0.51 eV (25%), of which 94% have the right sign. The three thresholds meet the marks that were set beforehand, and those differences miss theirs, of 20%. Neither check has a surface of this sort, so it's unchecked."], "members": [{"member": "OH replaced by Br: HfBr₃ from atom 63, with 3 bonds to Hf and O", "note": "HfBr₃O leaves. Its own record lists doubts.", "r²SCAN": 10.4}, {"member": "OH replaced by Cl: HfCl₄ from atom 63, with 6 bonds to Hf and O", "note": "Its own record lists doubts.", "r²SCAN": 11.4}, {"member": "OH replaced by F: HfF₄ from atom 63, with 5 bonds to Hf and O", "note": "Its own record lists doubts.", "r²SCAN": 11.5}]}, {"quantity": "the frozen removal energy, in eV", "methods_and_checks": ["In VASP, on few k-points. The energy to take the kicked atoms far away with every atom frozen, theirs and the slab's, as single points on the r²SCAN structure. The slab and the free atoms are each neutral, and each the lowest that a few starting spins led to. The other methods start from r²SCAN's electronic states, and only rVV10 has long-range dispersion. Nothing relaxes, so it's more than a desorption energy. It can't be measured."], "members": [{"member": "OH replaced by Br: HfBr₃ from atom 63, with 3 bonds to Hf and O", "note": "Its own record lists doubts.", "r²SCAN": 8.41, "r²SCAN+rVV10": 8.96, "PBEsol": 8.52, "RPBE": 6.94, "HSE06": 8.1}, {"member": "OH replaced by Cl: HfCl₄ from atom 63, with 6 bonds to Hf and O", "note": "Its own record lists doubts.", "r²SCAN": 13.09, "r²SCAN+rVV10": 13.75, "PBEsol": 12.55, "RPBE": 10.29, "HSE06": 12.84}, {"member": "OH replaced by F: HfF₄ from atom 63, with 5 bonds to Hf and O", "note": "Its own record lists doubts.", "r²SCAN": 12.96, "r²SCAN+rVV10": 13.37, "PBEsol": 12.18, "RPBE": 10.24, "HSE06": 12.74}], "agreement": {"margin": 0.1, "all methods": {"on_each_member's_sign": {"agree": 3, "disagree": 0}, "on_each_pair's_order": {"agree": 2, "disagree": 0, "too_close_to_tell": 1}}, "r²SCAN+rVV10 against r²SCAN": {"on_each_member's_sign": {"agree": 3, "disagree": 0}, "on_each_pair's_order": {"agree": 3, "disagree": 0}, "mean_difference": 0.54, "mean_absolute_difference_as_percent_of_the_mean_size": 4.7, "mean_absolute_difference_in_changes_between_members_as_percent_of_their_mean_size": 5.3}, "PBEsol against r²SCAN": {"on_each_member's_sign": {"agree": 3, "disagree": 0}, "on_each_pair's_order": {"agree": 3, "disagree": 0}, "mean_difference": -0.403, "mean_absolute_difference_as_percent_of_the_mean_size": 4.1, "mean_absolute_difference_in_changes_between_members_as_percent_of_their_mean_size": 19.0}, "RPBE against r²SCAN": {"on_each_member's_sign": {"agree": 3, "disagree": 0}, "on_each_pair's_order": {"agree": 2, "disagree": 0, "too_close_to_tell": 1}, "mean_difference": -2.33, "mean_absolute_difference_as_percent_of_the_mean_size": 20.3, "mean_absolute_difference_in_changes_between_members_as_percent_of_their_mean_size": 28.4}, "HSE06 against r²SCAN": {"on_each_member's_sign": {"agree": 3, "disagree": 0}, "on_each_pair's_order": {"agree": 2, "disagree": 0, "too_close_to_tell": 1}, "mean_difference": -0.26, "mean_absolute_difference_as_percent_of_the_mean_size": 2.3, "mean_absolute_difference_in_changes_between_members_as_percent_of_their_mean_size": 1.9}}}]}